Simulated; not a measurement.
{"formula": "Au2CuAl", "space_group": "I-4m2", "property": "orbital make-up of the electronic states", "method": {"name": "r²SCAN, with Löwdin's projections of the states", "program": "our DFT code", "known_error": "In our tests on 61 crystals, our DFT code and VASP agreed within 0.05 eV on a centre and 1 point on a share nine times in ten, but another choice of orbitals often changes a share by 10 to 60% of itself, and typically moves a centre by 0.1 eV, or by 0.3 for an early metal's d and 0.7 for a metal's p."}, "notes": ["Our DFT code projects the states on free atoms' orbitals, made orthogonal by Löwdin's method, and our own script averages over energy, so counts and shares are approximate.", "A shell's centre is the mean energy of the middle 80% of its filled states, over all its element's atoms, and its marks are the means around their 10% and 90% points. Its count includes its share of the bonds, so a formally empty shell has one too.", "Energies are from the Fermi level, and states are counted down to −12 eV, or −17 for Al 3p. A shell may have gaps between its marks, so its centre is a mean and needn't be a level. Weight in a distant band can pull a mark far out, and the centre too.", "Densities of states are of both spins, and are converged to about 5%, except beside narrow peaks and in dips. Those at the Fermi level are averaged over about 0.1 eV, so beside a steep edge they take in its tail.", "These states are calculated without spin–orbit coupling, which would split Au 5d."], "caution": "Some of these results are doubtful; see the notes after them.", "structure": {"cell": {"a": 3.818, "c": 8.312}, "sites": [["Au", "2a", 0, 0, 0], ["Au", "2c", 0, 0.5, 0.25], ["Cu", "2b", 0, 0, 0.5], ["Al", "2d", 0, 0.5, 0.75]], "relaxed_in": "r²SCAN", "starting_structure": "a calculated one from the Alexandria database"}, "values": {"filled_shells": {"Au 5d": {"electrons_per_atom": 9.7, "centre_eV": -5.39, "lower_mark_eV": -7.1, "upper_mark_eV": -3.1}, "Cu 3d": {"electrons_per_atom": 9.8, "centre_eV": -2.81, "lower_mark_eV": -4.5, "upper_mark_eV": -2.1}, "Al 3p": {"electrons_per_atom": 2.5, "centre_eV": -4.51, "lower_mark_eV": -8.2, "upper_mark_eV": -0.7}}, "states_at_the_fermi_level_per_eV_per_atom": 0.23, "mean_states_per_eV_per_atom_in_ranges_from_the_fermi_level": {"−1.5 to 0 eV": 0.31, "−0.3 to 0 eV": 0.27, "0 to 0.3 eV": 0.21, "0 to 1.5 eV": 0.2}, "shares_at_the_fermi_level_percent": {"Al 3p": 36, "Au 5d": 13, "Cu 3d": 10, "the rest": 41}, "states_at_the_fermi_level_per_eV_per_atom_of_its_element": {"Au 5d": 0.061, "Cu 3d": 0.092, "Al 3p": 0.34}}, "ground_state": {"method": "r²SCAN", "program": "our DFT code", "energy_above_hull_meV_per_atom": 18, "magnetic_order": "none"}, "notes_on_the_results": {"notes": ["Within 1.5 eV of the Fermi level the density of states, per eV and atom and averaged over about 0.1 eV, is highest (0.36) at −0.70 eV. Within 1.5 eV of the Fermi level it is lowest (0.16) at +0.85 eV.", "The rest of the states lies in shells that aren't named, such as most elements' outer s, or in no orbital, as between the atoms. At the Fermi level it is so large that the named shells are a poor description. Most metals' empty p shells aren't projected on, so their neighbours' counts and shares take in part of that weight.", "The remaining notes are on the crystal's structure and ground state.", "The crystal lies 18 meV per atom above another structure of this formula, one from the Materials Project in space group Fm-3m."]}, "run_times": {"this_property": ["Our DFT code, r²SCAN single point with density of states (4 atoms, 10×10×10 k-mesh, 19×19×19 k-mesh for the density of states): 45 s on 4 vCPUs (AMD EPYC)."]}}